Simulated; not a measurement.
{"material": "P-3m1 Sb₂Te(0001) on Pm-3m YbIn(110)", "family": "joints between two conductors", "design": {"substrate": "YbIn", "film": "Sb2Te", "fit": 1}, "method": "One abrupt interface between two stoichiometric slabs in vacuum, at 0 K, with the film strained to the substrate. Indices are on the axes of each space group's standard setting. Each crystal was relaxed beforehand in r²SCAN+rVV10 in VASP. The learned potential PET-MAD ranked its faces and endings, and with D3 chose the arrangement, and but for magnetic metals and some other magnets set the film's thinning and inner displacements and each slab's far face, which DFT holds as they are. r²SCAN+rVV10 in our DFT code (PAW, 480 eV, dipole correction) relaxed up to 6 Å on each side of the interface, and the same atoms of each slab alone, for up to three pairs of endings. The values are those of the pair with the highest work of separation less the cost of its two cuts, which is the potential's less what the bare slabs gain in DFT.", "check_against_measurements": {"summary": "The works were compared with published values for 30 pairs. The 6 pairs of solid elements, whose values rest on estimated surface energies, were 0.27 J/m² off (root mean square), but the 24 of a metal on a carbide, nitride or boride, mostly measured as liquid drops and then raised by 28% (the median by which the solid metals' calculated surface energies exceed their liquids' measured surface tensions), were 1.3 J/m² too high on average, and their differences hardly beat predicting none (1.15 against 1.26 J/m²). The work functions of 41 faces, nearly all of elements, were 0.31 eV off, and 0.11 eV too low on average. Works between other compounds, and the distance, are unchecked. About a fifth of the library was added after this comparison: most of its magnets, ordered alloys and semimetals, every crystal of over 24 atoms, and those with Pr, Nd or a noble gas.", "properties": {"work of separation": {"bar": "missed, with an error in a change of 1.18 J/m², against a bar of 0.45 and 1.44 for predicting no change", "least_change_taken_as_resolved": "1.45 J/m²"}, "contact potential": {"bar": "missed, with an error in a change of 0.41 eV, against a bar of 0.30 and 0.82 for predicting no change", "least_change_taken_as_resolved": "0.45 eV"}}}, "warnings": ["Nothing tests how far the two crystals would react in time, or whether this interface could be grown. Other faces, endings or oxygen contents can give very different values."], "caution": "Some of these results are doubtful; see the notes after them.", "substrate": {"formula": "YbIn", "space_group": "Pm-3m", "lattice_lengths_A": [3.741, 3.741, 3.741], "face": "(110)", "cells_in_the_ending": 1, "outer_planes_before_relaxing": "YbIn, YbIn at 2.6 Å", "on_the_relaxed_bare_face": "each element's outermost atom lies at a depth of 0.0 Å for Yb and 0.1 Å for In", "bare_work_function_eV": 3.69}, "film": {"formula": "Sb2Te", "space_group": "P-3m1", "lattice_lengths_A": [4.316, 4.316, 17.768], "face": "(0001)", "cells_in_the_ending": 1, "outer_planes_before_relaxing": "Sb, Sb at 1.5 Å", "on_the_relaxed_bare_face": "each element's outermost atom lies at a depth of 0.0 Å for Sb and 8.0 Å for Te", "note": "The lattice lengths are the unstrained crystal's, and the bare levels the strained film's.", "bare_work_function_eV": 4.25}, "fit": "5 cells of Sb₂Te(0001) on 4 of YbIn(110), with [1-100] along [001], in 79.2 Å² and 85 atoms; the film is strained by +0.1% and −1.9% in the plane and +1.7% along its normal", "values": {"work_of_separation_J_per_m2": 0.93, "shortest_distance_across_A": 2.92, "contact_potential_eV": 0.56}, "standard_errors": {"work_of_separation_J_per_m2": 0.01, "contact_potential_eV": 0.07, "shortest_distance_across_A": 0.02}, "definitions": {"work_of_separation_J_per_m2": "The energy to part the interface into two relaxed slabs, with the film still strained.", "shortest_distance_across_A": "The shortest distance between an atom of the substrate and one of the film.", "contact_potential_eV": "The film's work function less the substrate's, on the bare faces that join.", "standard_errors": "Rough allowances for tied endings, a field in a slab, charge in r²SCAN's bands or a semimetal's gap on the k-mesh. They aren't statistical, and leave out the method's own error."}, "search": ["the learned potential PET-MAD, with D3's dispersion, relaxed 32 placings of 2 pairs of endings, and has a work of separation of 1.01 J/m² for this one", "YbIn ends, before relaxing and in one cell of its face, in YbIn, YbIn at 2.6 Å", "Sb₂Te ends, before relaxing and in one cell of its face, in Sb, Sb at 1.5 Å", "the potential has no spin, and was given Ca in place of Yb"], "other_endings": ["in the same DFT with Sb₂Te ending in Te, Sb at 1.7 Å, which ranks 0.01 J/m² behind: contact potential +0.60 eV and work of separation 0.92 J/m², with a bare work function of 4.29 eV for Sb₂Te and Te–In nearest across (its joined cell's furthest atom, of Yb, moved 0.69 Å)", "another pair of endings ties with the first, in this ranking or in the potential's alone, so its values could have come first"], "bonding": "shortest distance across 2.92 Å (Sb–In, the film's atom first); contacts within 1.17 times their covalent radii and 0.7 Å of both atoms' shortest: Sb–In 3.8 per nm² at 2.92–3.12 Å, Sb–Yb 10.1 per nm² at 3.09–3.45 Å", "structure": {"cell_A": [[-7.482, 0.0, 0.0], [-3.741, -10.581, 0.0], [0.0, 0.0, 43.2]], "symbols": "Yb In Yb In Yb In Yb In Yb In Yb In Yb In Yb In Yb In Yb In Yb In Yb In Yb In Yb In Yb In Yb In Yb In Yb In Yb In Yb In Te Sb Te Sb Te Sb Sb Sb Sb Te Sb Te Sb Te Sb Sb Sb Sb Te Sb Te Sb Te Sb Sb Sb Sb Te Sb Te Sb Te Sb Sb Sb Sb Te Sb Te Sb Te Sb Sb Sb Sb", "substrate_atoms": 40, "positions_from_the_learned_potential_A": [[-7.48, -5.28, 7.11], [-5.62, -2.64, 7.49], [-7.48, -2.64, 10.16], [-5.61, -5.29, 9.85], [-7.48, -5.29, 12.79], [-5.61, -2.65, 12.79], [-7.48, -2.63, 15.53], [-5.74, -5.27, 15.6], [-7.49, -5.33, 18.54], [-5.29, -2.63, 17.94], [-3.74, -5.28, 7.11], [-1.87, -2.64, 7.49], [-3.74, -2.64, 10.16], [-9.35, -5.29, 9.85], [-3.74, -5.29, 12.79], [-1.87, -2.65, 12.79], [-3.73, -2.6, 15.34], [-9.24, -5.26, 15.6], [-3.8, -5.38, 18.22], [-2.11, -2.7, 18.07], [-7.48, -10.57, 7.11], [-5.62, -7.93, 7.49], [-7.48, -7.93, 10.16], [-5.61, -10.58, 9.85], [-3.74, 0.0, 12.79], [-5.61, -7.94, 12.79], [-7.47, -7.99, 15.53], [-1.73, -0.0, 15.79], [-7.49, -10.37, 18.5], [-5.23, -8.19, 17.96], [-3.74, -10.57, 7.11], [-9.36, -7.93, 7.49], [-3.74, -7.93, 10.16], [-9.35, -10.58, 9.85], [0.0, 0.0, 12.79], [-9.35, -7.94, 12.79], [-3.74, -7.82, 15.31], [-9.51, -10.51, 15.79], [-7.47, -0.44, 18.73], [-9.59, -8.03, 18.01], [-4.88, -5.17, 36.09], [-3.61, -7.28, 34.4], [-2.35, -5.16, 32.42], [-4.81, -5.16, 30.47], [-3.56, -7.28, 28.76], [-2.33, -5.17, 26.15], [-4.81, -5.18, 24.61], [-3.57, -7.27, 22.43], [-2.27, -5.15, 20.93], [-8.62, -7.28, 36.09], [-7.35, -9.4, 34.4], [-6.09, -7.28, 32.42], [-8.55, -7.28, 30.47], [-7.3, -9.4, 28.76], [-6.07, -7.28, 26.15], [-8.54, -7.27, 24.58], [-7.24, -9.37, 22.44], [-5.97, -7.32, 20.72], [-4.88, -0.93, 36.09], [-3.61, -3.05, 34.4], [-2.35, -0.93, 32.42], [-4.81, -0.93, 30.47], [-3.56, -3.05, 28.76], [-2.33, -0.93, 26.15], [-4.8, -0.92, 24.6], [-3.57, -3.07, 22.47], [-2.26, -1.02, 20.95], [-4.88, -9.4, 36.09], [-7.35, -0.93, 34.4], [-9.83, -9.4, 32.42], [-4.81, -9.4, 30.47], [-7.3, -0.93, 28.76], [-9.82, -9.4, 26.15], [-4.79, -9.42, 24.59], [-7.26, -0.92, 22.44], [-9.67, -9.3, 20.86], [-1.14, -3.05, 36.09], [-7.35, -5.16, 34.4], [-6.09, -3.05, 32.42], [-8.55, -3.05, 30.47], [-7.3, -5.17, 28.76], [-6.07, -3.05, 26.15], [-8.53, -3.07, 24.56], [-7.31, -5.18, 22.46], [-5.98, -3.07, 20.76]], "relaxed_positions_A": [[-7.48, -5.28, 7.11], [-5.62, -2.64, 7.49], [-7.48, -2.64, 10.16], [-5.61, -5.29, 9.85], [-7.48, -5.29, 12.79], [-5.61, -2.65, 12.79], [-7.48, -2.65, 15.47], [-5.61, -5.29, 15.53], [-7.5, -5.28, 18.52], [-5.36, -2.59, 17.9], [-3.74, -5.28, 7.11], [-1.87, -2.64, 7.49], [-3.74, -2.64, 10.16], [-9.35, -5.29, 9.85], [-3.74, -5.29, 12.79], [-1.87, -2.65, 12.79], [-3.7, -2.63, 15.33], [-9.34, -5.28, 15.62], [-3.82, -5.37, 18.24], [-2.02, -2.74, 18.01], [-7.48, -10.57, 7.11], [-5.62, -7.93, 7.49], [-7.48, -7.93, 10.16], [-5.61, -10.58, 9.85], [-3.74, 0.0, 12.79], [-5.61, -7.94, 12.79], [-7.46, -7.92, 15.48], [-1.86, -0.01, 15.63], [-7.52, -10.43, 18.36], [-5.36, -8.16, 17.95], [-3.74, -10.57, 7.11], [-9.36, -7.93, 7.49], [-3.74, -7.93, 10.16], [-9.35, -10.58, 9.85], [0.0, 0.0, 12.79], [-9.35, -7.94, 12.79], [-3.71, -7.94, 15.36], [-9.34, -10.57, 15.61], [-7.51, -0.34, 18.52], [-9.46, -7.92, 18.01], [-4.97, -5.19, 36.14], [-3.7, -7.3, 34.45], [-2.44, -5.18, 32.47], [-4.9, -5.18, 30.53], [-3.65, -7.3, 28.81], [-2.42, -5.19, 26.2], [-4.89, -5.19, 24.66], [-3.61, -7.3, 22.35], [-2.29, -5.17, 20.91], [-8.71, -7.3, 36.14], [-7.44, -9.42, 34.45], [-6.18, -7.3, 32.47], [-8.64, -7.3, 30.53], [-7.39, -9.42, 28.81], [-6.16, -7.3, 26.2], [-8.63, -7.28, 24.61], [-7.29, -9.34, 22.33], [-6.04, -7.23, 20.68], [-4.97, -0.95, 36.14], [-3.7, -3.07, 34.45], [-2.44, -0.95, 32.47], [-4.9, -0.95, 30.53], [-3.65, -3.07, 28.81], [-2.42, -0.95, 26.2], [-4.89, -0.94, 24.65], [-3.65, -3.06, 22.35], [-2.3, -0.97, 20.84], [-4.97, -9.42, 36.14], [-7.44, -0.95, 34.45], [-9.92, -9.42, 32.47], [-4.9, -9.42, 30.53], [-7.39, -0.95, 28.81], [-9.91, -9.42, 26.2], [-4.89, -9.43, 24.65], [-7.3, -0.98, 22.35], [-9.74, -9.36, 20.76], [-1.23, -3.07, 36.14], [-7.44, -5.18, 34.45], [-6.18, -3.07, 32.47], [-8.64, -3.07, 30.53], [-7.39, -5.19, 28.81], [-6.16, -3.07, 26.2], [-8.62, -3.08, 24.6], [-7.34, -5.18, 22.5], [-6.09, -3.12, 20.67]], "largest_force_eV_per_A": 0.075}, "notes_on_the_results": {"warnings": ["Sb₂Te has few states at its Fermi level, which its faces, strain or doping can therefore move, and it's calculated without spin–orbit coupling. On this k-mesh its slab shows a gap of 0.13 eV, within which that level is unsure, and the standard errors allow half of it."]}, "run_times": ["structure search with the learned potential PET-MAD and D3 (85 atoms): 139 s on 16 vCPUs (AMD EPYC).", "r²SCAN+rVV10 relaxation of a slab in our DFT code, 3 runs (40 to 85 atoms): 286 to 2,029 s each on 16 vCPUs (AMD EPYC).", "r²SCAN+rVV10 single point of a slab in our DFT code, 2 runs (85 atoms): 1,386 to 3,130 s each on 60 vCPUs (AMD EPYC, Intel Xeon).", "r²SCAN+rVV10 single point of a slab in our DFT code (40 atoms): 1,373 s on 16 vCPUs (Intel Xeon).", "r²SCAN+rVV10 relaxation of a slab in our DFT code, 2 runs (45 atoms): 22 to 36 s each on 16 vCPUs (AMD EPYC).", "r²SCAN+rVV10 single point of a slab in our DFT code, 2 runs (45 atoms): 113 to 139 s each on 16 vCPUs (AMD EPYC, Intel Xeon)."]}